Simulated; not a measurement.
{"formula": "Hg3InAsSCl4", "space_group": "P6_3mc", "property": "orbital make-up of the electronic states", "method": {"name": "r²SCAN+rVV10, with Löwdin's projections of the states", "program": "our DFT code", "known_error": "In our tests on 61 crystals, our DFT code and VASP agreed within 0.05 eV on a centre and 1 point on a share nine times in ten, but another choice of orbitals often changes a share by 10 to 60% of itself, and typically moves a centre by 0.1 eV, or by 0.3 for an early metal's d and 0.7 for a metal's p."}, "notes": ["Our DFT code projects the states on free atoms' orbitals, made orthogonal by Löwdin's method, and our own script averages over energy, so counts and shares are approximate.", "A shell's centre is the mean energy of the middle 80% of its filled states, over all its element's atoms, and its marks are the means around their 10% and 90% points. Its count includes its share of the bonds, so a formally empty shell has one too.", "Energies are from the valence-band top, and states are counted down to −17 eV. A shell may have gaps between its marks, so its centre is a mean and needn't be a level. Weight in a distant band can pull a mark far out, and the centre too.", "The shares of the highest filled and the lowest empty state are means over any states that are degenerate with them. Those within 0.3 eV can differ, since a flatter band nearby can outweigh that state.", "The rest of the states lies in shells that aren't named, such as most elements' outer s, or in no orbital, as between the atoms. Most metals' empty p shells aren't projected on, so their neighbours' counts and shares take in part of that weight.", "These states are calculated without spin–orbit coupling, which would split Hg 5d and In 5p.", "The remaining notes are on the crystal's structure and ground state.", "The gap in r²SCAN+rVV10 is typically 20 to 30% too narrow, by our tests."], "structure": {"cell": {"a": 7.37, "c": 11.732}, "sites": [["Hg", "6c", 0.4984, 0.5016, 0], ["In", "2a", 0, 0, 0.2086], ["As", "2b", "1/3", "2/3", 0.8881], ["S", "2b", "1/3", "2/3", 0.597], ["Cl", "2a", 0, 0, 0.002], ["Cl", "6c", 0.1798, 0.8202, 0.2547]], "relaxed_in": "r²SCAN+rVV10", "starting_structure": "a calculated one from the Open Quantum Materials Database"}, "values": {"filled_shells": {"Hg 5d": {"electrons_per_atom": 9.9, "centre_eV": -5.85, "lower_mark_eV": -6.7, "upper_mark_eV": -5.3}, "In 5s": {"electrons_per_atom": 0.8, "centre_eV": -7.52, "lower_mark_eV": -15.2, "upper_mark_eV": -5.1}, "In 5p": {"electrons_per_atom": 1.4, "centre_eV": null, "lower_mark_eV": null, "upper_mark_eV": -2.7}, "As 4s": {"electrons_per_atom": 1.9, "centre_eV": -9.51, "lower_mark_eV": -10.6, "upper_mark_eV": -3.3}, "As 4p": {"electrons_per_atom": 3.7, "centre_eV": -1.47, "lower_mark_eV": -5.4, "upper_mark_eV": -0.1}, "S 3p": {"electrons_per_atom": 4.9, "centre_eV": -2.4, "lower_mark_eV": null, "upper_mark_eV": -0.5}, "Cl 3p": {"electrons_per_atom": 5.5, "centre_eV": -2.47, "lower_mark_eV": -4.4, "upper_mark_eV": -1.6}}, "shares_within_0.3_eV_of_the_valence_band_top_percent": {"As 4p": 44, "S 3p": 32, "As 4s": 5, "Cl 3p": 4, "Hg 5d": 4, "the rest": 11}, "shares_within_0.3_eV_of_the_conduction_band_bottom_percent": {"In 5s": 41, "Cl 3p": 23, "As 4p": 9, "S 3p": 4, "Hg 5d": 3, "As 4s": 2, "In 5p": 1, "the rest": 18}, "shares_of_the_highest_filled_state_percent": {"As 4p": 42, "S 3p": 36, "Hg 5d": 5, "As 4s": 5, "Cl 3p": 1, "the rest": 10}, "shares_of_the_lowest_empty_state_percent": {"In 5s": 39, "Cl 3p": 21, "As 4p": 11, "S 3p": 4, "Hg 5d": 3, "As 4s": 2, "In 5p": 1, "the rest": 20}}, "ground_state": {"method": "r²SCAN+rVV10", "program": "our DFT code", "energy_above_hull_meV_per_atom": 6, "magnetic_order": "none"}, "notes_on_the_results": {"notes": ["Part of In 5p lies far down, among the s bands, which pull its lower mark down to −15.6 eV, and can pull its centre too, which comes out at −7.53 eV, so neither is given as a value.", "Part of S 3p lies far down, among the s bands, which pull its lower mark down to −6.3 eV, so that isn't given as a value."]}, "run_times": {"this_property": ["Our DFT code, r²SCAN+rVV10 single point with density of states (20 atoms, 48 k-points, 405-point k-mesh for the density of states): 87 s on 16 vCPUs (Intel Xeon)."]}}